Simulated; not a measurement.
{"subject": "Segregation of Mg to the coincidence interface of Cu(111) with Ta-terminated rock-salt TaN(111)", "series": ["Guests at the coincidence interface of Cu(111) with Ta-terminated rock-salt TaN(111), in which the guest changes", "Mg at the interfaces of Cu (fcc), in which the other material or the faces that meet changes"], "method": "Plane-wave PAW r²SCAN, at a cutoff of 510 eV, with no spin–orbit coupling, zero-point energy or entropy. The periodic cell has 154 sites and one guest for every 0.72 nm² of the interface, 9.1 Å from its images. Its size is fixed, and its second interface, whose atoms are held, is 14.6 Å away across the Cu. The learned potential PET-MAD proposed forms at the interface from 41 starts. r²SCAN relaxed 11 of those forms, mostly the likeliest to be lowest. The perfect crystal, in a cell of 108 sites, was searched likewise. The starts had the guest both on sites and in holes, and an atom that it replaces goes to the perfect crystal. A guest beside a vacancy wasn't tried, and a large one may lie lower there. Nor was it tried on the sites of the TaN or inside that, where it may lie lower. Relaxations ran to 0.015 eV/Å, looser than the program's default, on 6 k-points with a Gaussian smearing of 0.25 eV. Each energy is a single point on 33 k-points, at a smearing of 0.15 eV, with a search for lower electronic states, extrapolated to no smearing. In those the program solves a few k-points and interpolates to the rest, which isn't its default, and the search's trials take a coarser mesh. The other cells' meshes are about as dense. The other methods are such single points on r²SCAN's lowest structures, scaled to their own volume of Cu: PBEsol (480 eV, lengths × 0.9964) and RPBE (480 eV, lengths × 1.0269). Neighbours are an element's atoms up to 1.25 times as far as its nearest. A segregation energy is a form's energy less that of the guest's lowest form in the perfect crystal, so a negative one means that the interface binds it. Whether the guest would dissolve or precipitate isn't tested.", "known_errors": "In our tests on 6 cases at interfaces, twice the area moved the lowest segregation energy by 0.04 eV on average (8% of the mean size, and at most 0.11 eV), and the change in the work of separation by 0.07 eV on average (8% of the mean size, and at most 0.18 eV). Harder searches on other potentials found a form over 0.05 eV lower, in the bulk or at the interface, in none of 20 random cases, and on the faces in 4 of 20. None of those tests had a compound wire or SiO2. ", "lab_check": "Too few measurements could be compared to pass or fail our segregation energies at interfaces. Against the only one, a loosely measured enthalpy at Al's interface with Al₂O₃, r²SCAN bound the guest too weakly, by 57% of the measured size.", "clean_interface": {"method": "r²SCAN", "surface_cells_of_wire_and_partner": [13, 9], "angle_between_their_shortest_lattice_vectors_deg": 13.9, "wire_strain_percent": 0, "partner_principal_strains_percent": [-2.3, -2.3], "wire_thickness_A": 14.6, "partner_thickness_A": 10.1, "wire_atoms_in_a_full_layer": 13, "wire_atoms_added_at_the_interface": 0, "wires_outer_layers": [{"atoms": 13, "spacing_from_the_partners_first_layer_A": 2.23}], "pairs_across_the_interface": {"Cu-N": {"shortest_A": 3.46}, "Cu-Ta": {"shortest_A": 2.46, "within_3.62_A": {"pairs_per_nm2": 52.8, "mean_A": 2.85}}}, "work_of_separation_J_m2": 4.08, "work_of_parting_one_layer_within_the_wire_J_m2": 2.9, "partner": "Every layer of it has distorted, by 0.15 to 0.3 Å.", "found_by": "learned potentials' searches over translations and the number of the wire's atoms, with the lowest forms relaxed in r²SCAN. The orientation and termination were chosen, and the interface was kept sharp."}, "in_the_perfect_crystal": [{"form": "in place of Cu", "r²SCAN": {"site_without_the_guest": {"neighbours": "12 Cu at a mean 2.53 Å", "Voronoi_volume_A3": 11.4}, "guest_to_neighbours_A": {"Cu": [2.58, 2.58, 2.58, 2.58, 2.58, 2.58, 2.58, 2.58, 2.58, 2.58, 2.58, 2.58]}, "guest_Voronoi_volume_A3": 12.2, "largest_move_of_the_host_A": 0.06, "guest_Bader_charge_e": 1.59}}], "at_the_interface": [{"form": "in place of Cu, 3.1 Å from the plane", "such_places_per_nm2": 1.39, "r²SCAN": {"site_without_the_guest": {"neighbours": "12 Cu at a mean 2.56 Å", "Voronoi_volume_A3": 11.8}, "guest_to_neighbours_A": {"Cu": [2.5, 2.55, 2.55, 2.59, 2.6, 2.62, 2.63, 2.63, 2.65, 2.66, 2.68, 2.71]}, "guest_Voronoi_volume_A3": 12.6, "largest_move_of_the_host_A": 0.11, "guest_Bader_charge_e": 1.59, "segregation_energy_eV": -0.13}}, {"form": "in place of Cu, 3.1 Å from the plane", "such_places_per_nm2": 1.39, "r²SCAN": {"site_without_the_guest": {"neighbours": "12 Cu at a mean 2.56 Å", "Voronoi_volume_A3": 11.8}, "guest_to_neighbours_A": {"Cu": [2.5, 2.55, 2.56, 2.58, 2.6, 2.62, 2.62, 2.62, 2.64, 2.67, 2.68, 2.72, 3.1]}, "guest_Voronoi_volume_A3": 12.6, "largest_move_of_the_host_A": 0.1, "guest_Bader_charge_e": 1.59, "segregation_energy_eV": -0.13}}, {"form": "in place of Cu, 3.1 Å from the plane", "such_places_per_nm2": 1.39, "r²SCAN": {"site_without_the_guest": {"neighbours": "12 Cu at a mean 2.55 Å", "Voronoi_volume_A3": 11.7}, "guest_to_neighbours_A": {"Cu": [2.59, 2.59, 2.59, 2.6, 2.61, 2.61, 2.61, 2.61, 2.61, 2.62, 2.62, 2.62]}, "guest_Voronoi_volume_A3": 12.5, "largest_move_of_the_host_A": 0.08, "guest_Bader_charge_e": 1.59, "segregation_energy_eV": -0.12}}, {"form": "in place of Cu, 3.1 Å from the plane", "such_places_per_nm2": 1.39, "r²SCAN": {"site_without_the_guest": {"neighbours": "12 Cu at a mean 2.56 Å", "Voronoi_volume_A3": 11.8}, "guest_to_neighbours_A": {"Cu": [2.51, 2.55, 2.55, 2.59, 2.6, 2.62, 2.62, 2.63, 2.65, 2.66, 2.68, 2.71, 3.12]}, "guest_Voronoi_volume_A3": 12.6, "largest_move_of_the_host_A": 0.11, "guest_Bader_charge_e": 1.59, "segregation_energy_eV": -0.12}}, {"form": "in place of Cu, 3.2 Å from the plane", "such_places_per_nm2": 1.39, "r²SCAN": {"site_without_the_guest": {"neighbours": "12 Cu at a mean 2.56 Å", "Voronoi_volume_A3": 11.8}, "guest_to_neighbours_A": {"Cu": [2.48, 2.53, 2.57, 2.58, 2.61, 2.62, 2.63, 2.63, 2.63, 2.67, 2.7, 2.77]}, "guest_Voronoi_volume_A3": 12.6, "largest_move_of_the_host_A": 0.14, "guest_Bader_charge_e": 1.59, "segregation_energy_eV": -0.11}}, {"form": "in place of Cu, 3.2 Å from the plane", "such_places_per_nm2": 1.39, "r²SCAN": {"site_without_the_guest": {"neighbours": "12 Cu at a mean 2.56 Å", "Voronoi_volume_A3": 11.8}, "guest_to_neighbours_A": {"Cu": [2.48, 2.53, 2.58, 2.58, 2.6, 2.61, 2.62, 2.62, 2.63, 2.67, 2.71, 2.77]}, "guest_Voronoi_volume_A3": 12.6, "largest_move_of_the_host_A": 0.15, "guest_Bader_charge_e": 1.59, "segregation_energy_eV": -0.11}}, {"form": "in place of Cu, 1.0 Å from the plane (the roomiest site)", "such_places_per_nm2": 1.39, "r²SCAN": {"site_without_the_guest": {"neighbours": "9 Cu at a mean 2.58 Å and 3 Ta at a mean 2.81 Å", "Voronoi_volume_A3": 12.8}, "guest_to_neighbours_A": {"Cu": [2.46, 2.52, 2.55, 2.56, 2.58, 2.58, 2.6, 2.64, 2.94], "Ta": [2.89, 2.89, 3.08]}, "guest_Voronoi_volume_A3": 13.5, "largest_move_of_the_host_A": 0.13, "guest_Bader_charge_e": 1.58, "segregation_energy_eV": 0.07}}, {"form": "in place of Cu, 1.6 Å from the plane (the tightest site)", "such_places_per_nm2": 1.39, "r²SCAN": {"site_without_the_guest": {"neighbours": "9 Cu at a mean 2.43 Å and 1 Ta at a mean 2.46 Å", "Voronoi_volume_A3": 11.0}, "guest_to_neighbours_A": {"Cu": [2.39, 2.4, 2.4, 2.51, 2.52, 2.52, 2.53, 2.53, 2.54], "Ta": [2.66]}, "guest_Voronoi_volume_A3": 11.9, "largest_move_of_the_host_A": 0.15, "guest_Bader_charge_e": 1.55, "segregation_energy_eV": 0.59}}], "lowest_form": {"segregation_energy_eV": {"r²SCAN": -0.13, "PBEsol": -0.14, "RPBE": -0.2}, "agreement": "The methods agree on the sign. In r²SCAN, PBEsol and RPBE the interface binds the guest. They span 0.07 eV, or 35% of the largest."}, "cohesion": {"method": "The cell is parted between its two materials by 13 Å of vacuum, with a dipole correction, and relaxed. The change in the work of separation is the guest's energy on the faces less that in its lowest form at the interface (Rice and Wang's measure), so a positive one strengthens it and a negative one embrittles it. This is ideal brittle parting, with no plasticity, and it matters only as far as the guest gathers there. r²SCAN relaxed 6 of the potential's forms on the faces. The two materials stay joined at the cell's second interface.", "lab_check": "This sort missed its lab check, of the sign of a guest's effect on adhesion. With the guest in the lowest form that counted on either face, r²SCAN (in some cases r²SCAN+rVV10) had the right sign in 12 of 13 cases where it lowers a measured adhesion, and in 6 of 11 where it raises one (3 of 11 before we found values on oxides' faces unsound, and stopped counting them). With the guest kept on the wire's face those were 9 of 13 and 9 of 11. Most of the measurements are loose, and a bare face can be far more reactive than a real one.", "doubts": ["Some of these results are doubtful; see the notes after them."], "with_the_guest_on_the_face_of_the_wire": {"form": "in place of Cu, 0.5 Å beyond the outermost plane of the face of Cu", "r²SCAN": {"site_without_the_guest": {"neighbours": "9 Cu at a mean 2.52 Å"}, "guest_off_that_site_A": 0.54, "guest_to_neighbours_A": {"Cu": [2.63, 2.63, 2.63, 2.64, 2.64, 2.64, 2.93, 2.93, 2.94]}, "largest_move_of_the_host_A": 0.09, "guest_Bader_charge_e": 1.48, "change_in_work_function_eV": -0.22, "segregation_energy_eV": -0.6}, "change_in_work_of_separation_eV_per_guest": {"r²SCAN": -0.47, "PBEsol": -0.49, "RPBE": -0.21}}, "with_the_guest_on_the_face_of_the_other_material": {"form": "added, 2.2 Å beyond the outermost plane of the face of TaN", "r²SCAN": {"guest_to_neighbours_A": {"Ta": [2.86, 2.88, 2.95]}, "largest_move_of_the_host_A": 0.04, "guest_Bader_charge_e": 1.08, "change_in_work_function_eV": -1.22}}, "notes_on_the_results": {"doubts": ["The clean Cu parts more easily within itself, so this isn't where the joint would break, and its own atoms may also gain by staying on the other face."]}}, "structure": {"about": "The lowest form at the interface, relaxed in r²SCAN, in Å, from the guest outwards. The interface is normal to z.", "cell": [[8.849, 2.19, 0.0], [-6.321, 6.569, 0.0], [-0.134, -0.083, 24.787]], "atoms": "Mg 0.00 0.00 0.00; Cu 1.24 -2.15 -0.29; Cu 0.04 1.42 2.12; Cu -1.34 -2.16 -0.09; Cu -1.37 2.19 -0.11; Cu 1.23 2.29 -0.02; Cu 2.62 0.09 -0.11; Cu -2.62 0.01 -0.09; Cu 1.25 0.80 -2.17; Cu -1.45 -0.51 2.16; Cu -0.06 -1.41 -2.26; Cu -1.31 0.78 -2.21; Cu 1.69 -0.61 2.04; Cu 0.08 -2.44 1.98; Cu 2.50 -1.37 -2.24; Cu -0.04 2.97 -2.12; Cu -2.55 -1.40 -2.20; Cu 2.55 1.67 2.07; Cu -2.99 1.42 1.97; Cu 2.50 -2.88 1.56; Cu -1.43 3.35 2.01; Ta 0.35 -0.60 4.20; Cu -2.39 -2.82 2.11; Cu 3.79 -2.13 -0.27; Cu 1.05 3.73 2.07; Cu -1.32 -3.59 -2.18; Cu 1.20 -3.60 -2.27; Cu 2.50 2.98 -2.13; Cu 3.79 0.81 -2.18; Cu -3.88 2.19 -0.28; Cu 1.22 -0.65 -4.27; Cu -3.82 0.76 -2.24; Cu -0.02 1.53 -4.23; Cu -2.56 2.97 -2.24; Cu -3.93 -0.82 2.11; Cu -1.30 -0.66 -4.31; Cu 4.06 -0.96 1.97; Ta -1.68 1.58 4.18; Ta 1.23 2.30 4.28; Cu 5.06 0.06 -0.08; Cu -5.09 0.10 -0.03; Cu 2.51 1.53 -4.23; Cu -0.05 -2.86 -4.30; Cu -2.56 1.52 -4.29; Ta -2.60 -1.39 4.41; Ta 3.30 0.12 4.23; Ta 2.49 -2.79 4.03; Ta -0.50 -3.63 4.23; N -0.05 1.06 5.52; Cu 5.05 -1.38 -2.21; Cu 2.50 -2.85 -4.27; Cu 3.77 -0.65 -4.26; Cu 1.23 3.71 -4.21; Cu -2.55 -2.85 -4.30; Cu -1.28 3.72 -4.24; Cu -3.81 -0.67 -4.30; N -0.76 -1.86 5.47; N 2.04 -1.17 5.46; Cu -5.37 1.83 2.01; N -2.96 0.47 5.44; Cu -0.04 0.10 -6.35; Ta -4.73 0.76 4.25; N 2.83 1.74 5.65; Cu 6.22 -2.15 -0.02; N -2.21 3.26 5.46; Cu 1.22 -2.09 -6.30; Cu 2.50 0.10 -6.30; Cu 1.24 2.26 -6.30; Cu -1.26 2.26 -6.30; Cu -5.10 1.51 -4.27; Cu -6.43 2.30 -0.12; Cu -1.29 -2.11 -6.40; Cu -2.56 0.07 -6.40; N 0.75 3.92 5.65; Ta -1.34 -0.18 6.85; Ta 1.49 0.41 6.91; Ta 5.46 -2.08 4.24; Ta 0.83 -2.41 6.86; Ta -0.64 2.62 6.90; N 4.84 -0.53 5.62; Cu 3.79 -2.11 -6.28; Ta -2.16 -3.01 6.69; Cu -3.84 2.24 -6.30; N -5.04 2.58 5.37; Ta -3.48 2.04 6.85; Ta -4.19 -0.86 6.70; Ta 3.57 -1.78 6.91; Cu 5.03 0.07 -6.39; Cu -5.10 0.05 -6.35; N 1.23 2.29 7.89; N 0.21 -0.81 8.30; Cu 0.00 -1.28 -8.42; Cu 1.26 0.84 -8.41; Cu -1.33 0.84 -8.48; N -1.90 1.39 8.31; N 3.34 0.12 7.97; Cu 2.54 -1.34 -8.26; N -2.67 -1.46 8.20; N -0.65 -3.55 8.15; Cu 0.00 2.97 -8.41; Cu -2.56 -1.38 -8.50; Cu 1.20 -3.55 -8.28; Cu -2.55 2.95 -8.26; Cu 6.32 -2.12 -6.33; N 2.34 -2.99 8.39; Cu -6.37 2.25 -6.32; Cu 2.47 3.00 -8.42; Cu -1.24 -3.55 -8.49; Cu -3.92 0.77 -8.41; Cu 3.76 0.76 -8.48; Ta -6.25 1.40 6.87; Ta -0.02 1.07 9.37; N -4.68 0.63 8.18; Ta 2.08 -1.14 9.42; Ta -1.02 -2.02 9.59; N 5.46 -2.10 7.97; Ta 2.69 1.66 9.41; Cu 5.12 -1.45 -8.39; Ta -3.15 0.19 9.61; Ta 0.68 3.78 9.41; Ta -2.14 3.26 9.42; Ta 4.80 -0.61 9.41; Cu 1.63 -0.52 -10.48; Cu 0.06 1.40 -10.57; Cu -1.38 -0.51 -10.59; N -1.33 -0.18 10.68; Cu 2.52 -2.81 -10.11; Cu 0.11 -2.47 -10.51; N 1.49 0.39 10.82; Cu -2.95 1.48 -10.48; N 0.77 -2.46 10.71; Cu 2.59 1.70 -10.58; Cu -1.39 3.33 -10.45; Ta -5.32 2.32 9.41; N -0.64 2.65 10.82; Cu -2.39 -2.84 -10.61; Cu 4.04 -0.94 -10.47; Cu 1.08 3.72 -10.59; Cu -3.88 -0.79 -10.61; N -3.51 2.00 10.71; N -2.33 -3.28 10.73; N 3.57 -1.78 10.87; N -4.47 -1.07 10.74; Cu -5.36 1.83 -10.49; Ta 0.19 -0.82 12.08; Ta 1.08 2.14 11.98; Ta -1.85 1.38 12.08; Ta -2.68 -1.48 11.95; Ta 3.21 -0.01 12.09; Ta -0.60 -3.68 12.04; N -6.48 1.15 10.83; Ta 2.31 -3.01 12.20; Ta -4.73 0.69 12.05; Ta 5.31 -2.18 12.10"}, "run_times": ["relaxations with the learned potential PET-MAD, which propose the guest's sites, 3 runs (108 to 154 atoms): 142 to 322 s each on 16 vCPUs (AMD EPYC).", "r²SCAN relaxation, 4 runs (108 to 109 atoms): 95 to 554 s each on 8 vCPUs (AMD EPYC, Intel Xeon).", "r²SCAN single point, with a search for lower electronic states, in the DFT code, 3 runs (108 to 154 atoms): 36 to 99 s each on one H200.", "r²SCAN single point, with a search for lower electronic states, in the DFT code, 9 runs (108 to 154 atoms): 745 to 5,376 s each on 16 vCPUs (AMD EPYC, Intel Xeon, Intel Xeon 6975P-C).", "PBEsol stresses of the perfect crystal, for its lattice, in the DFT code (1 atoms): 4 s on 16 vCPUs (AMD EPYC).", "PBEsol single point, with a search for lower electronic states, in the DFT code, 2 runs (108 to 154 atoms): 350 to 705 s each on 16 vCPUs (AMD EPYC, Intel Xeon).", "PBEsol single point, with a search for lower electronic states, in the DFT code, 2 runs (108 to 154 atoms): 22 to 44 s each on one H200.", "RPBE stresses of the perfect crystal, for its lattice, in the DFT code (1 atoms): 5 s on 16 vCPUs (AMD EPYC).", "RPBE single point, with a search for lower electronic states, in the DFT code, 2 runs (108 to 154 atoms): 466 to 667 s each on 16 vCPUs (AMD EPYC, Intel Xeon).", "RPBE single point, with a search for lower electronic states, in the DFT code, 5 runs (108 to 155 atoms): 30 to 55 s each on one H100.", "r²SCAN relaxation, in which at least one calculation stopped for want of memory: 222 s on 8 vCPUs (AMD EPYC).", "r²SCAN relaxation, 13 runs (154 atoms): 307 to 876 s each on 16 vCPUs (AMD EPYC, AMD EPYC 9755, Intel Xeon, Intel Xeon 6975P-C).", "PBEsol single point, with a search for lower electronic states, in the DFT code, 4 runs (154 to 155 atoms): 37 to 52 s each on one H100.", "r²SCAN relaxation (154 atoms): 34 s on one H200.", "r²SCAN relaxation, 7 runs (154 to 155 atoms): 25 to 61 s each on one H100.", "r²SCAN single point, with a search for lower electronic states, in the DFT code, 4 runs (154 to 155 atoms): 92 to 110 s each on one H100.", "RPBE single point, with a search for lower electronic states, in the DFT code (154 atoms): 50 s on one H200."]}